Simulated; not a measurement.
{"step": "Rh(cod)(Cp)* → Rh(Cp)* + cod*", "covered_by": "O*, 14 in the cell, or 7.9 a nm²", "abbreviations": {"cod": "1,5-cyclooctadiene, C8H12", "Cp": "cyclopentadienyl, C5H5"}, "face": "Rh(211)", "about": "Part of a network of reactions for the thermal atomic layer deposition of Rh on itself. The slab was cut from the crystal at rev-vdW-DF2's lattice (a = 3.811 Å), and is 8.4 Å thick, with its lowest 50% of atoms held. It has (111) terraces three atoms wide, between (100) steps. In rev-vdW-DF2's tests of this slab with Cl, CO and an adatom, a finer k-mesh than the energies' moved an energy of adsorption by up to 0.02 eV (1.3%), a wider cell (where the site was the same) by 0.006 eV (0.4%), and more held layers by 0.03 eV (1.7%), where the percentages are of those energies' mean size. The clean slab has no moment in rev-vdW-DF2, but r²SCAN+rVV10 has a magnetic state that is 2 meV an atom lower, which isn't used.", "method": "Plane-wave PAW DFT in our DFT code. rev-vdW-DF2 made the structures and vibrations, from starts that learned potentials proposed, and r²SCAN+rVV10, optB88-vdW and RPBE are single points on those structures. optB88-vdW is close kin to rev-vdW-DF2, so their agreement shows little. RPBE has no dispersion, so it binds large fragments too weakly, to the slab and to each other. A star marks what is adsorbed. Energies are electronic, with no zero-point energy unless they say so. PET-MAD ran with D3 dispersion. The slab is Rh120, with its lowest 60 atoms held, in a cell of 1.78 nm² by 30 Å, with a dipole correction. Its k-mesh is 2×2 shifted for structures and 2×2 shifted for energies, which are extrapolated from a Gaussian smearing of 0.2 eV. Each energy had a search for lower electronic states. rev-vdW-DF2's also tested for a magnet, and the other methods have spin only where it found one. In a bond or a structure the slab's atoms are marked (s) and the layer's (l), and z is from the slab's highest atom under the layer alone. Atoms count as bonded within 1.22 times the sum of their covalent radii plus 0.1 Å, and hollows of different stacking aren't told apart. Wavenumbers are with the slab held still, so by the reduced mass the stretch of a bond to one of its atoms is too low, by up to about half where that atom is much the lighter. The layer is held still too, so the stretch of a heavy atom's bond to one of its light atoms can be several times too low. The layer's copies are spectators, and whatever the equation names is added to them. Every structure has that same count, which stay whole on the slab but are arranged anew, and its energy is taken against the layer alone, as its own search arranged it, which needn't be the lowest way. What is added can squeeze the spectators into the rest of a small cell, which can cost more than on a wide face at this coverage. Only a metal atom that is added, bare or in a complex, may bond to spectators, and not if one of its ligands is their like. Any other bond to one counts as another species, and so as another step. Whether such a layer would form, or last at a process's temperature, isn't tested here. Each reactant and product is at its lowest found, in a cell of its own with the whole layer. But Rh(cod)(Cp)* was sought by landing the free molecule, so a lower form may lie behind a barrier. A path may pass through such a form, and the values still count from the given one.", "the_layer_alone_in_rev-vdW-DF2": {"copies_by_their_bonds": {"O to 3 Rh": 13, "O to 2 Rh": 1}}, "search": "The learned potential PET-MAD began 32 scans, tried tops in 48 further arrangements of the spectators, and refined the lowest. DFT tried 1 of its lowest paths, and a lower one may exist. Moves between sites, of the spectators too, are taken to be faster than the step.", "known_errors": ["Against 15 barriers of small molecules on Ru, Rh, Ir and NiAl, derived from measurements (three are those of functionals that match molecular beams, one of them RPBE), the mean absolute error was 0.41 eV (46% of the mean size) in rev-vdW-DF2, 0.50 (55%) in r²SCAN+rVV10, 0.35 (39%) in optB88-vdW and 0.16 (18%) in RPBE. On average rev-vdW-DF2 put the 7 from the gas 0.56 eV (77%) too low, the 5 splittings on the surface 0.29 eV (31%) too low and the 3 recombinations 0.28 eV (22%) too high. In rev-vdW-DF2, 29 differences between them of over 0.2 eV (0.87 on average) were 58% off, and 86% had the right sign. So rev-vdW-DF2 missed our pass mark (0.2 eV and 25%, with differences under 50% off and 85% right in sign). RPBE met it. Trends between faces are barely tested. No measured case had a halogen, a precursor or a large ligand, or was on Mo or a silicide.", "In all 26 whole reactions that were checked against tabulated enthalpies (of metal halides, carbonyls and RuO₄), all four methods put the way from the gaseous precursor to the film too far uphill, by a mean 1.6 to 1.9 eV a molecule (47% to 57% of the mean size). Their spread doesn't show this error, and how it's shared among the steps is unknown.", "That check is of clean faces. Among spectators only two values were checked, water's binding among O on Ru and CO's barrier to burning among O on Rh (with 0.44 of a layer, against the measured 0.5), and the mean absolute error was 0.18 eV (20% of the mean size) in rev-vdW-DF2, 0.33 (37%) in r²SCAN+rVV10, 0.18 (21%) in optB88-vdW and 0.27 (30%) in RPBE. These are too few for a pass.", "A lower arrangement may exist. A fragment that is no step's reactant has seldom had such a start.", "Of 161 random states and tops on covered faces, a search twice as long from another seed found one lower by over 0.1 eV for 29 (18%), by 1.12 eV at most, and only a higher one for 25. It found one for 1 of the 2 that had none.", "In 14 random cases with no spin in the narrower cells, VASP's r²SCAN+rVV10 gave the saddles' heights over their two ends within 0.008 eV of this program's on average (1.0% of their mean size), and 0.04 eV at worst."], "outcome": "The top is a saddle that was converged on DFT's forces, with a negative curvature along its mode. DFT relaxations from its two sides gave the structures before and after it. Those could stop at 0.05 eV/Å, so either may be a shelf and no true minimum. It's the highest point of a path of several stages, not all of which DFT followed.", "top_above_the_reactants_eV": {"covered": {"optB88-vdW": 0.67}}, "top_above_the_free_molecule_eV": {"covered": {"rev-vdW-DF2": -0.02, "r²SCAN+rVV10": -0.28, "optB88-vdW": -0.42, "RPBE": 1.54, "range": "1.96 eV, 347% of their mean size (0.40 eV without RPBE)", "signs": "differ, but only by RPBE's"}, "clean": {"rev-vdW-DF2": -2.71, "r²SCAN+rVV10": -3.29, "optB88-vdW": -2.7, "RPBE": 0.39}}, "entrance": "PET-MAD pressed the molecule through the layer onto the slab and lifted it off in several ways, and DFT relaxed only the highest point of the lowest one or two, with the height of its centre held and springs that keep its bonds from stretching far, which can raise it. A point whose layer then moved by over 0.8 Å is passed over, so the easiest way in may be lower. It lay 3.2 Å from the slab, and at -0.61 eV against the free molecule in rev-vdW-DF2. So no clear barrier over the gas was seen, but the potential may hide one further in.", "rates": {"about": "By transition-state theory, at kT/h over the highest in free energy of the top and the two sides, with no tunnelling, diffusion or count of equivalent paths. Where two fragments meet, a constant is per site, and is to be multiplied by both coverages. The adsorbate's atoms vibrate harmonically on a rigid slab, with imaginary modes and those under 50 cm⁻¹ raised to that, which understates the entropy of what is loosely bound. They leave out the layer's own vibrations and the entropy of its arrangements. The products apart have no energy here, so no rise to them is counted.", "°C": [200, 300, 400], "forward": {"rev-vdW-DF2_zero_point_change_to_the_top_eV": 0.06, "rev-vdW-DF2_prefactor_over_the_top_at_300_°C_per_s": "4.2e+15", "log10_rate_constant_per_s": {"rev-vdW-DF2": [3.8, 6.0, 7.5], "r²SCAN+rVV10": [-0.8, 2.1, 4.2], "optB88-vdW": [7.7, 9.2, 10.2], "RPBE": [13.0, 13.1, 13.1], "range": [13.8, 11.0, 8.9], "range_without_RPBE": [8.5, 7.1, 6.0]}}, "from_the_gas": {"about": "Of an ideal gas that is trapped at every collision, and then either leaves or takes this step, on 15 sites a nm². It assumes a free way to where the path begins, which may be a ready hole in the layer, so the real chance may be orders of magnitude lower.", "collisions_per_site_and_s_at_10_Pa": [4900.0, 4400.0, 4100.0], "log10_chance_per_collision_if_the_way_in_is_free": {"rev-vdW-DF2": [-4.7, -4.5, -4.3], "r²SCAN+rVV10": [-2.0, -2.2, -2.4], "optB88-vdW": [-0.6, -1.0, -1.3], "RPBE": [-34.3, -29.4, -25.9], "range": [33.7, 28.4, 24.6], "range_without_RPBE": [4.1, 3.5, 3.0]}}}, "in_rev-vdW-DF2": {"apart": {"Rh(cod)(Cp)*": "Rh to 5 Rh; C to 1 Rh (×5)"}, "along_the_path": {"before": {"eV_against_the_top_on_the_structures_mesh": -0.69, "parting_Rh1–C14_Å": 2.23, "bonded": "Rh to 1 Rh; Rh to a spectator's O"}, "top": {"eV_against_the_top_on_the_structures_mesh": 0.0, "parting_Rh1–C14_Å": 3.11, "bonded": "Rh to 1 Rh; Rh to a spectator's O"}, "after": {"eV_against_the_top_on_the_structures_mesh": -0.81, "parting_Rh1–C14_Å": 4.75, "bonded": "Rh to 3 Rh; Rh to a spectator's O"}}, "at_the_top": {"bonds_to_the_slab_Å": {"Rh1–Rh(s)": [2.75]}, "own_bonds_Å": {"C2–C4": 1.34, "C4–C6": 1.5, "C6–C9": 1.54, "C9–C12": 1.5, "C12–C14": 1.35, "C14–C16": 1.51, "C2–C19": 1.51, "C16–C19": 1.54, "Rh1–C22": 2.17, "Rh1–C24": 2.19, "C22–C24": 1.42, "Rh1–C26": 2.2, "C24–C26": 1.45, "Rh1–C28": 2.2, "C26–C28": 1.42, "Rh1–C30": 2.13, "C22–C30": 1.45, "C28–C30": 1.44}, "bader_charge_e": 0.89, "bader_charges_e": {"Rh1": 0.59, "C2": -0.05, "C4": -0.04, "C6": 0.04, "C9": 0.04, "C12": -0.04, "C14": -0.06, "C16": 0.05, "C19": 0.06, "C22": -0.06, "C24": -0.08, "C26": -0.07, "C28": -0.06, "C30": -0.06}, "work_function_eV": {"the_layer_alone": 5.82, "with_it": 4.47}, "wavenumbers_cm-1": "65i 38 46 47 50 64 73 75 94 114 145 155 164 221 244 268 326 338 350 366 379 465 490 524 535 641 652 705 723 789 795 796 809 816 818 838 867 871 892 902 917 954 967 975 984 989 1004 1009 1040 1043 1064 1079 1105 1141 1171 1183 1222 1239 1244 1253 1296 1306 1322 1333 1339 1343 1379 1384 1390 1398 1414 1417 1436 1475 1618 1651 2898 2899 2930 2939 2953 2973 2982 3001 3017 3028 3031 3045 3138 3140 3153 3161 3165", "to_the_nearest_spectators_Å": ["Rh1–O(l) 1.98", "H31–O(l) 2.19", "H23–O(l) 2.23"]}}, "notes": ["On the clean face, the reactants are still whole on both sides of the saddle, so it only changes how they're bound.", "The two faces' tops are bound in unlike ways, so their difference includes a change of path.", "Where a top lies below the reactants or the products, the barrier is only the rise to the higher of those.", "In RPBE the reactant lies above the free molecule at this structure, so barriers and rates from that state mean little there."], "doubts": ["Some of these results are doubtful; see the notes after them."], "notes_on_the_results": {"doubts": ["Rh(cod)(Cp)*, with the layer, moves an atom of the slab by about 0.81 Å, so it doesn't simply lie on the face as that was cut.", "Rh(cod)(Cp)* has a ring that lies on the surface, and holds its Rh by only one carbon, so it's well on the way to splitting.", "Rh(cod)(Cp)* on the clean face has a ring that lies on the slab, and holds its Rh by only one carbon, so it's well on the way to splitting."]}, "run_times": ["a search for a fragment's layers with the learned potential PET-MAD (160 atoms): 5,590 s on 16 vCPUs (Intel Xeon).", "anneals by molecular dynamics, and relaxations with a learned potential, and not DFT (134 atoms): 45 s on one shared H100.", "relaxations with a learned potential, and not DFT (134 atoms): 1 s on one shared H100.", "rev-vdW-DF2 relaxation of a slab in our DFT code, 4 runs (134 atoms): 206 to 1,100 s each on 16 vCPUs (AMD EPYC, Intel Xeon).", "rev-vdW-DF2 single point on a slab in our DFT code, with a search for lower electronic states, 3 runs (134 atoms): 123 to 808 s each on 16 vCPUs (AMD EPYC, Intel Xeon).", "a search for a fragment's poses with the learned potential PET-MAD (151 atoms): 1,930 s on 16 vCPUs (Intel Xeon).", "a search for a step's saddles with the learned potential PET-MAD, 2 runs (151 to 165 atoms): 3,404 to 3,544 s each on 16 vCPUs (AMD EPYC).", "a search for a fragment's poses among spectators with the learned potential PET-MAD (165 atoms): 2,946 s on 16 vCPUs (AMD EPYC).", "rev-vdW-DF2 search for a saddle and its ends in our DFT code, with the learned potential PET-MAD choosing the steps (165 atoms): 5,043 s on 16 vCPUs (AMD EPYC).", "r²SCAN+rVV10 single point on a slab in our DFT code, with a search for lower electronic states, 2 runs (134 to 165 atoms): 435 to 679 s each on 16 vCPUs (AMD EPYC, Intel Xeon).", "optB88-vdW single point on a slab in our DFT code, with a search for lower electronic states, 2 runs (134 to 165 atoms): 192 to 196 s each on 16 vCPUs (AMD EPYC, Intel Xeon).", "RPBE single point on a slab in our DFT code, with a search for lower electronic states, 2 runs (134 to 165 atoms): 86 to 333 s each on 16 vCPUs (AMD EPYC, Intel Xeon).", "a run of our DFT code that needed more memory (165 atoms): 761 s on 16 vCPUs (AMD EPYC).", "rev-vdW-DF2 single point on a slab in our DFT code, with a search for lower electronic states (165 atoms): 468 s on 32 vCPUs (Intel Xeon).", "rev-vdW-DF2 force constants of an adsorbate by finite differences in our DFT code, 6 runs (165 atoms): 2,028 to 8,154 s each on 16 vCPUs (AMD EPYC, Intel Xeon)."]}